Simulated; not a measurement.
{"formula": "KCe2Se4", "space_group": "Imma", "property": "band gap", "method": {"name": "HSE06, without phonons or spin–orbit coupling", "program": "dft", "known_error": "We have no test on such magnets, and in our tests on 44 magnetic insulators of 3d metals HSE06 missed the measured gap by 0.7 eV on average."}, "notes": ["The least direct gap is taken within one spin.", "Coordinates of k are in the reciprocal axes of the conventional cell.", "The remaining notes are on the crystal's structure and ground state.", "r²SCAN leaves the 4f electron of trivalent Ce at the Fermi level, which can make an insulator a metal. A partly filled 4f shell has several states in r²SCAN, and a calculation can end in one that is up to 0.1 eV per atom above the lowest.", "r²SCAN+rVV10 can give a metal moments that are too large, or that the real one lacks, and can choose the wrong order."], "caution": "The crystal's structure or ground state is in some doubt; see the notes after the results.", "values": {"band_gap_eV": 1.66, "gap_type": "between opposite spins", "valence_top_at": "Γ", "conduction_bottom_at": "zone-boundary point k = (0, 0, 1)", "least_direct_gap_eV": 1.7, "least_direct_gap_at": "zone-boundary point k = (0, 0, 1)", "sizes_of_the_largest_moments_within_atomic_spheres_μB": {"Ce": 0.99}}, "structure": {"cell": {"a": 8.654, "b": 8.737, "c": 12.256}, "sites": [["K", "4c", 0.25, 0.25, 0.25], ["Ce", "4a", 0, 0, 0], ["Ce", "4d", 0.25, 0.25, 0.75], ["Se", "8h", 0, 0.0242, 0.7631], ["Se", "8i", 0.2211, 0.25, 0.9877]], "relaxed_in": "r²SCAN+rVV10", "starting_structure": "a calculated one from the Alexandria database"}, "ground_state": {"method": "r²SCAN+rVV10", "program": "dft", "energy_above_hull_meV_per_atom": 96, "band_gap_eV": 0.0, "magnetic_order": "ferromagnetic", "kind_of_order_is_decided_in_this_method": false}, "notes_on_the_results": {"notes": ["The valence top is in the majority spin, and the conduction bottom in the other.", "The structure was relaxed as a metal's, since r²SCAN+rVV10 leaves it no gap.", "The remaining notes are on the crystal's structure and ground state.", "The magnetic order is undecided, since the lowest states are too close to rank with confidence."]}, "run_times": {"this_property": ["HSE06 single point with band energies, 2 runs (14 atoms, 45 k-points, spin-polarised): 7.9 min (bands at 4 k-points) and 14 min (bands at 8 k-points) on 32 vCPUs (Intel Xeon)."]}}